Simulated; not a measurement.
{"formula": "Fe2Al", "space_group": "Pnma", "property": "magnetic moments under pressure", "method": {"name": "r²SCAN, from cells of slightly less and more volume with the shape and atoms relaxed, at 0 K", "program": "dft", "known_error": "In our tests of r²SCAN on three strongly magnetic metals, the net moment's fall with pressure was within 12% of the measured one in two of them, but three times too small in YFe₂, and in 29 crystals whose d ln m/d ln V was 1 or more, another meta-GGA found no magnetic order in half, and typically differed by a factor of two in the rest."}, "notes": ["The remaining notes are on the crystal's structure and ground state.", "r²SCAN puts the magnetic metals Cr, Fe and Co too low in energy beside many of their compounds, so one that has been made can seem unstable, most of all where that element is among its competing phases.", "r²SCAN can give a metal moments that are too large, or that the real one lacks, and can choose the wrong order."], "structure": {"cell": {"a": 5.07, "b": 3.962, "c": 7.414}, "sites": [["Fe", "4c", 0.0516, 0.25, 0.2345], ["Fe", "4c", 0.1643, 0.25, 0.9026], ["Al", "4c", 0.1697, 0.25, 0.5732]], "relaxed_in": "r²SCAN", "starting_structure": "a calculated one from the Alexandria database"}, "values": {"log_moment_slope_with_log_volume": 0.81, "hydrostatic_bulk_modulus_GPa": 141}, "ground_state": {"method": "r²SCAN", "program": "dft", "energy_above_hull_meV_per_atom": 36, "magnetic_order": "ferromagnetic"}, "notes_on_the_results": {"notes": ["With 2% less and more volume (steps of 0.02 in ln V), and the shape and atoms relaxed, in the same magnetic order, the pressure changes by +2.85 and −2.78 GPa, which is a bulk modulus of 141 GPa. Each 1% of volume changes a by 0.38%, b by 0.29% and c by 0.33%.", "The integral of the spin density's size, which is 1.87 μB per atom, changes by −1.77% when squeezed and by +1.48% when stretched, so d ln m/d ln V is 0.81. The net moment changes by −0.086 and +0.064 μB per formula unit.", "The remaining notes are on the crystal's structure and ground state.", "The crystal lies 36 meV per atom above another structure of this formula, one from Alexandria in space group P-3m1."]}, "run_times": {"this_property": ["r²SCAN relaxation in a fixed cell, 6 runs (12 atoms, 630 k-points, spin-polarised): from 23 s (1 step) to 49 s (4 steps) on 16 vCPUs (AMD EPYC), summing to 3.6 min."]}}